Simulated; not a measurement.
{"formula": "Y2NiRu", "space_group": "Amm2", "property": "plasma frequency and Fermi velocity", "method": {"name": "r²SCAN", "program": "The DFT code and BoltzTraP2 26.3.1", "known_error": "In our tests on 28 metals, its plasma frequencies missed the measured ones by 13% in the median and were mostly too high, most of all in the magnets Fe and FeSn, at 1.7 and 2.6 times the measured."}, "notes": ["BoltzTraP2 interpolated the bands from 406 irreducible k-points. The sums over the Fermi surface are at 300 K, without spin–orbit coupling. The plasma frequency is Drude's, unscreened. All electrons are taken to have one mean free path λ, which isn't calculated. Correlations that make electrons heavier are left out."], "values": {"plasma_frequency_eV": 2.34, "rms_fermi_velocity_1e5_m_per_s": 2.66, "resistivity_times_mean_free_path_1e-16_ohm_m2": 26.8, "lowest_plasma_frequency_eV": 2.09, "highest_plasma_frequency_eV": 2.49, "resistivity_times_mean_free_path_along_best_axis_1e-16_ohm_m2": 22.2, "resistivity_times_mean_free_path_along_worst_axis_1e-16_ohm_m2": 36.6}, "structure": {"cell": {"a": 3.988, "b": 4.042, "c": 10.398}, "sites": [["Y", "2a", 0, 0, 0], ["Y", "2b", 0.5, 0, 0.2881], ["Ni", "2a", 0, 0, 0.7107], ["Ru", "2b", 0.5, 0, 0.5818]], "relaxed_in": "r²SCAN", "starting_structure": "a calculated one from the Alexandria database"}, "ground_state": {"method": "r²SCAN", "program": "dft", "energy_above_hull_meV_per_atom": 31, "magnetic_order": "none"}, "notes_on_the_results": {"notes": ["The plasma frequency is 2.49 eV along c, 2.41 along a and 2.09 along b, with a root mean square of 2.34. On their own k-mesh, these sums have 0.62 states per eV and atom at the Fermi level.", "The resistivity times λ is 22.2 × 10⁻¹⁶ Ω m² along a, 25.4 along c and 36.6 along b, with a harmonic mean of 26.8.", "The remaining notes are on the crystal's structure and ground state.", "The crystal lies 31 meV per atom above another structure of this formula, one from OQMD in space group P4/mmm."]}, "run_times": {"this_property": ["r²SCAN single point with band energies, 3 runs (4 atoms, 512 k-points): from 20 s (bands at 161 k-points) to 40 s (bands at 320 k-points) on 4 vCPUs (Intel Xeon), summing to 86 s.", "BoltzTraP2, band interpolation and Boltzmann transport, 2 runs (4 atoms, 4 bands): 3 s (161 irreducible k-points) and 3 s (406 irreducible k-points) on 4 vCPUs (Intel Xeon).", "Together these used 6.1 vCPU-minutes."]}}